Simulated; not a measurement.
{"formula": "Ba2Ir4Sn3Sb", "space_group": "P-4m2", "property": "electric field gradients and quadrupole couplings", "method": {"name": "r²SCAN", "program": "dft", "known_error": "These runs use's own PAW data, which differ from the ground state's."}, "notes": ["The gradients are for atoms at rest. Vzz is the tensor's principal value of largest size. A coupling is the size of eQVzz/h, for the isotope's tabulated quadrupole moment Q (Stone, IAEA, INDC(NDS)-0833, 2021). A site's number counts its element's sites in the structure's order.", "Spin–orbit coupling is left out, which can move the gradients at and beside Ir, Sn and Sb. In our tests it moved some heavy elements' by next to nothing, and Bi's in Bi₂Se₃ by over half."], "caution": "Some of these results are doubtful; see the notes after them.", "values": {"sites": {"Ba": {"Vzz_1e21_V_per_m2": 2.41, "asymmetry": 0.29, "isotope": "137Ba", "quadrupole_coupling_size_MHz": 13.8, "highest_NQR_line_MHz": 6.97}, "Ir1": {"Vzz_1e21_V_per_m2": 5.1, "asymmetry": 0.0, "Vzz_axis": "along c", "isotope": "191Ir", "quadrupole_coupling_size_MHz": 101, "highest_NQR_line_MHz": 50.3}, "Ir2": {"Vzz_1e21_V_per_m2": 5.53, "asymmetry": 0.0, "Vzz_axis": "along c", "isotope": "191Ir", "quadrupole_coupling_size_MHz": 109, "highest_NQR_line_MHz": 54.5}, "Ir3": {"Vzz_1e21_V_per_m2": 11.8, "asymmetry": 0.76, "Vzz_axis": "at right angles to c", "isotope": "191Ir", "quadrupole_coupling_size_MHz": 232, "highest_NQR_line_MHz": 127}, "Sn1": {"Vzz_1e21_V_per_m2": -9.26, "asymmetry": 0.0}, "Sn2": {"Vzz_1e21_V_per_m2": -8.6, "asymmetry": 0.06}, "Sb": {"Vzz_1e21_V_per_m2": -12.8, "asymmetry": 0.0, "isotope": "121Sb", "quadrupole_coupling_size_MHz": 168, "highest_NQR_line_MHz": 50.4}}}, "structure": {"cell": {"a": 4.644, "c": 10.777}, "sites": [["Ba", "2g", 0, 0.5, 0.2467], ["Ir", "1a", 0, 0, 0], ["Ir", "1b", 0.5, 0.5, 0], ["Ir", "2g", 0, 0.5, 0.6229], ["Sn", "1c", 0.5, 0.5, 0.5], ["Sn", "2g", 0, 0.5, 0.8741], ["Sb", "1d", 0, 0, 0.5]], "relaxed_in": "r²SCAN", "starting_structure": "a calculated one from the Alexandria database"}, "ground_state": {"method": "r²SCAN", "program": "dft", "energy_above_hull_meV_per_atom": 59, "magnetic_order": "none"}, "notes_on_the_results": {"notes": ["By Löwdin's projections in the DFT code, Ir1's d orbitals hold 8.20 electrons, and dxy + dx²−y² − (dxz + dyz)/2 − dz² is −0.27, with z along the axis of Vzz; Ir2's d orbitals hold 8.20 electrons, and dxy + dx²−y² − (dxz + dyz)/2 − dz² is −0.26, with z along the axis of Vzz; Ir3's d orbitals hold 8.26 electrons, and dxy + dx²−y² − (dxz + dyz)/2 − dz² is +0.04, with z along the axis of Vzz. These counts move charge from anions to cations, so they compare only between sites with like neighbours, and to about 0.03 electron. A positive imbalance makes Vzz more positive, but uneven p orbitals, which aren't counted, often outweigh it.", "The gradient at Ir1, Ir2 and Ir3 is less sure than the known error says.", "At Ba, Sn1, Sn2 and Sb, a coarser mesh of k-points may change the gradient by up to a quarter, or by 0.04 × 10²¹ V/m² where it is small."]}, "run_times": {"this_property": ["r²SCAN single point with electric field gradients (10 atoms, 1,690 k-points): 3.5 min on 4 vCPUs (Intel Xeon).", "r²SCAN single point with electric field gradients on a coarser k-mesh as a check (10 atoms, 784 k-points): 41 s on 4 vCPUs (Intel Xeon).", "r²SCAN single point (10 atoms, 384 k-points): 29 s on 4 vCPUs (AMD EPYC).", "Together these used 19 vCPU-minutes."]}}